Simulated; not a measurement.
{"formula": "La2PdGe2", "space_group": "C2/m", "property": "plasma frequency and Fermi velocity", "method": {"name": "r²SCAN", "program": "The DFT code and BoltzTraP2 26.3.1", "known_error": "In our tests on 28 metals, its plasma frequencies missed the measured ones by 13% in the median and were mostly too high, most of all in the magnets Fe and FeSn, at 1.7 and 2.6 times the measured."}, "notes": ["BoltzTraP2 interpolated the bands from 5601 irreducible k-points. The sums over the Fermi surface are at 300 K, without spin–orbit coupling. The plasma frequency is Drude's, unscreened. All electrons are taken to have one mean free path λ, which isn't calculated. Correlations that make electrons heavier are left out."], "structure": {"cell": {"a": 11.152, "b": 4.422, "c": 11.366, "beta": 117.81}, "sites": [["La", "4i", 0.0905, 0, 0.3934], ["La", "4i", 0.2948, 0, 0.8565], ["Pd", "4i", 0.4305, 0, 0.1854], ["Ge", "4i", 0.0304, 0, 0.9078], ["Ge", "4i", 0.3787, 0, 0.3903]], "relaxed_in": "r²SCAN", "starting_structure": "a calculated one from the Alexandria database"}, "values": {"plasma_frequency_eV": 1.61, "rms_fermi_velocity_1e5_m_per_s": 2.54, "resistivity_times_mean_free_path_1e-16_ohm_m2": 55.3, "lowest_plasma_frequency_eV": 1.03, "highest_plasma_frequency_eV": 1.89, "resistivity_times_mean_free_path_along_best_axis_1e-16_ohm_m2": 41.6, "resistivity_times_mean_free_path_along_worst_axis_1e-16_ohm_m2": 117}, "ground_state": {"method": "r²SCAN", "program": "dft", "energy_above_hull_meV_per_atom": 5, "magnetic_order": "none"}, "notes_on_the_results": {"notes": ["The plasma frequency is 1.89 eV along b, 1.76 at 6° from the normal to the ab plane and 1.03 at 6° from a, with a root mean square of 1.61. On their own k-mesh, these sums have 0.38 states per eV and atom at the Fermi level.", "The resistivity times λ is 41.6 × 10⁻¹⁶ Ω m² along b, 46.2 at 3° from the normal to the ab plane and 117 at 3° from a, with a harmonic mean of 55.3."]}, "run_times": {"this_property": ["r²SCAN single point with band energies, 13 runs (10 atoms, 240 k-points): from 16 s (bands at 112 k-points) to 60 s (bands at 1,400 k-points) on 16 vCPUs (AMD EPYC), summing to 9.2 min.", "BoltzTraP2, band interpolation and Boltzmann transport, 4 runs (10 atoms, 6 bands): from 4 s (112 irreducible k-points) to 22 s (1,876 irreducible k-points) on 4 vCPUs (AMD EPYC), summing to 34 s.", "BoltzTraP2, band interpolation and Boltzmann transport (10 atoms, 6 bands, 5,601 irreducible k-points): 94 s on 32 vCPUs (AMD EPYC).", "Together these used 3.3 vCPU-hours."]}}